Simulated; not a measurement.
{"formula": "ScAsO4", "space_group": "I4_1/amd", "property": "relaxed structure and formation energy", "method": {"name": "r²SCAN", "program": "dft", "known_error": "On oxides and halides in our tests, it missed measured formation enthalpies by 0.07 eV per atom and volumes by 1% on average. Its competing phases and elements may have used any of our builds. Put on one zero, their energies agreed within 0.13 meV per atom in nine of ten, but about one magnetic run in fifty ended in another state."}, "notes": ["A learned potential took the relaxation's first steps, and DFT finished it. No distortion of lower symmetry was looked for, except any that an order of spins or orbitals brings, so the crystal may be unstable against one.", "The hull is built from a list of measured and predicted phases of these elements, in the same method. Most of those were relaxed by a learned potential and then loosely by DFT, which in a few left the potential's cell as it was.", "In our tests the cohesive energies of 22 transition metals missed by 0.4 eV per atom on average, and a compound carries its elements' errors in proportion.", "The formation energy is relative to hcp Sc (ferromagnetic in r²SCAN, unlike the real metal; the moments lower that metal by about 40 meV per Sc atom), black As (not its usual form) and O₂ molecules.", "Our list of phases has no other structure of this formula, so none was compared.", "The gap in r²SCAN is typically 20 to 30% too narrow, by our tests."], "values": {"formation_energy_eV_per_atom": -2.471, "energy_above_hull_meV_per_atom": 0, "cohesive_energy_eV_per_atom": 5.51, "band_gap_eV": 4.7, "gap_is_direct": true, "least_direct_gap_eV": 4.7, "density_g_per_cm3": 4.41, "volume_Å3_per_atom": 11.53, "magnetic_order": "none", "dimensions_of_bonding": 3, "is_polar": false, "nearest_neighbours_Å": {"As–O": 1.68, "Sc–O": 2.15}, "neighbours": {"Sc": "8 O (4 at 2.15 and 4 at 2.31 Å)", "As": "4 O at 1.68 Å [AsO₄ tetrahedron, angles 97 to 116°]", "O": "1 As at 1.68 Å and 2 Sc at 2.15 and 2.31 Å"}, "shortest_distances_of_other_pairs_Å": {"Sc–Sc": 3.69}, "lowest_mixture_of_other_formulas": [{"formula": "Sc3AsO7", "space_group": "C222_1", "share_of_atoms": 0.611, "formation_energy_eV_per_atom": -3.083, "structure_is_from": "Alexandria"}, {"formula": "As2O5", "space_group": "P2_12_12_1", "share_of_atoms": 0.389, "formation_energy_eV_per_atom": -1.209, "structure_is_from": "the Materials Project"}], "energy_above_that_mixture_meV_per_atom": -117}, "structure": {"origin_choice": 2, "cell": {"a": 6.725, "c": 6.119}, "sites": [["Sc", "4a", 0, 0.75, 0.125], ["As", "4b", 0, 0.25, 0.375], ["O", "16h", 0, 0.0631, 0.1918]], "relaxed_in": "r²SCAN", "before_relaxation": {"source": "a calculated one from the Materials Project", "space_group": "I4_1/amd", "origin_choice": 2, "cell": {"a": 6.746, "c": 6.133}, "sites": [["Sc", "4a", 0, 0.75, 0.125], ["As", "4b", 0, 0.25, 0.375], ["O", "16h", 0, 0.0631, 0.1909]]}}, "notes_on_the_results": {"notes": ["Through its 8 O, Sc shares edges with 4 Sc and 2 As, and corners with 4 As. Through its 4 O, As shares edges with 2 Sc, and corners with 4 Sc.", "The relaxed crystal is itself among the listed phases, one from the Materials Project, and the Materials Project or the COD lists a sample in its space group.", "No moments survive from a start with parallel spins.", "The band gap is direct, at Γ."]}, "run_times": {"relaxation_and_ground_state": ["r²SCAN single point, 2 runs (12 atoms): 8 s (256 k-points) and 10 s (4×4×4 k-mesh, spin-polarised) on 4 vCPUs (Intel Xeon).", "r²SCAN relaxation (12 atoms, 4×4×4 k-mesh, 6 steps): 6 s on 4 vCPUs (Intel Xeon 6975P-C).", "r²SCAN single point with band energies, 2 runs (12 atoms, 4×4×4 k-mesh): 6 s (bands at 50 k-points) and 7 s (bands at 3 k-points) on 4 vCPUs (Intel Xeon).", "Together these used 2.5 vCPU-minutes."]}}